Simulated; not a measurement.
{"material": "amorphous La₄₆Hf₃₇Zr₁₇ oxide", "family": "amorphous high-κ oxides", "design": {"base": "La", "second": "Hf", "second_percent": 37, "third": "Zr", "third_percent": 17, "fourth": null, "fourth_percent": 0, "nitrogen": 0}, "nominal_atomic_percent": {"Hf": 13.36, "La": 16.61, "O": 63.9, "Zr": 6.14}, "method": "One cell of this glass, which learned potentials quenched from the melt and DFT then relaxed. One cell's values scatter about the glass's. Springs kept the hot anions from pairing. So fast a quench leaves more disorder than a real glass has, and the composition may really crystallise or unmix. VASP then calculated the cells in r²SCAN+rVV10 at one k-point, without spin. A cell counts as relaxed if no force is over 0.15 eV/Å. A learned potential proposes how the ions follow a strain or a field, and directions in which it slides are pinned. That can leave one cell's modulus a fifth too high. The moduli are Voigt's averages, an upper bound. Neighbours are counted within 1.32 times the cation's usual distance to its three nearest anions, and their means are over the cations. The mean bond length averages each kind of bond's median. The formation energy is from the elements' crystals and molecules, whose runs had their own cutoff and k-meshes, with no correction. The electrons' responses are plain r²SCAN's. The spectrum is of independent electrons on a finer mesh, with the empty bands raised by HSE06's shift. Tauc's line is fitted where α is 30,000 to 200,000 per cm, and no gap is given where it ends well below the cells' lowest transitions. The index is at 633 nm, from ε∞ in a finite field, with that spectrum's dispersion.", "check_against_measurements": {"summary": "Against measurements on dense films and bulk glasses of oxides and oxynitrides, this method's mean error, and its root-mean-square error in a change, were: density 1% low and 5% (45 cases); Young's modulus 18% low and 21% (29 cases); index 1% high and 3% (34 cases); dielectric constant κ 3% low and 37% (76 cases); Tauc gap 13% low and 23% (31 cases, and 1 with no value). Over amorphous materials of all sorts, they were 1% high and 2% for 50 bond lengths, and 1% high and 13% for 53 coordination numbers. No formation energy or thermal conductivity was compared.", "properties": {"density": {"bar": "met", "least_change_taken_as_resolved": "12%"}, "Young's modulus": {"bar": "missed, with an error in a change of 21% (23% among films), against a bar of 11% and 64% for predicting no change", "least_change_taken_as_resolved": "26%"}, "refractive index": {"bar": "missed, with an error in a change of 4.1% among films, against a bar of 3.5% and 19% for predicting no change", "least_change_taken_as_resolved": "7%"}, "dielectric constant κ": {"bar": "missed, with an error in a change of 37% (45% among films), against a bar of 15% and 90% for predicting no change", "least_change_taken_as_resolved": "57%"}, "Tauc gap": {"bar": "missed, with an error in a change of 23%, against a bar of 9% and 39% for predicting no change", "least_change_taken_as_resolved": "26%"}, "mean bond length": {"bar": "missed, with an error in a change of 2.7% among films, against a bar of 2% and 22% for predicting no change", "least_change_taken_as_resolved": "4%"}, "mean coordination number": {"bar": "missed, with an error in a change of 13% (15% among films), against a bar of 10% and 69% for predicting no change", "least_change_taken_as_resolved": "17%"}}}, "known_limit": "In the comparison with measurements, five of nine films with much La or Zr had a calculated κ of 1.6 to 1.8 times the measured one, though two of LaLuO₃ had a third too little. So a rise in κ that comes from adding either may not be real.", "atoms_in_the_cell": {"Hf": 13, "La": 16, "O": 62, "Zr": 6}, "density_g_per_cm3": 7.26, "youngs_modulus_gpa": 129.043, "mean_coordination": 6.686, "mean_bond_length_angstrom": 2.311, "formation_energy_ev_per_atom": -3.756, "static_dielectric_constant": 23.683, "refractive_index": 2.095, "tauc_gap_ev": 5.283, "bulk_modulus_gpa": 113.475, "shear_modulus_gpa": 49.235, "electronic_dielectric_constant": 4.256, "hse06_gap_between_levels_at_gamma_ev": 5.124, "failures": [], "structure_from_the_learned_potential": {"cubic_cell_side_angstrom": 11.193, "positions_angstrom": {"Hf": [[2.293, 6.998, 3.08], [1.669, 3.479, 9.568], [4.557, 5.411, 7.986], [9.8, 0.344, 3.468], [6.333, 8.231, 9.58], [1.755, 5.402, 5.798], [7.662, 6.243, 5.567], [10.38, 7.979, 3.698], [2.093, 3.453, 2.523], [7.09, 10.527, 3.37], [1.8, 7.021, 8.861], [1.594, 10.938, 3.055], [4.787, 9.411, 1.4]], "La": [[3.811, 5.74, 0.356], [3.17, 1.166, 0.16], [7.404, 4.903, 10.326], [1.158, 8.886, 0.404], [7.296, 6.515, 2.129], [3.437, 9.842, 8.382], [4.783, 8.213, 5.702], [8.785, 9.393, 0.546], [6.643, 2.15, 1.292], [7.816, 10.324, 7.137], [4.902, 4.599, 4.406], [9.862, 7.61, 7.907], [10.306, 2.436, 0.65], [9.949, 3.954, 7.807], [10.046, 4.29, 4.054], [2.654, 2.023, 6.564]], "O": [[3.172, 6.548, 4.881], [5.115, 2.383, 5.492], [2.698, 9.344, 6.004], [0.614, 6.276, 4.141], [2.928, 10.305, 1.615], [7.929, 8.017, 6.408], [8.849, 5.733, 8.833], [11.107, 4.294, 10.338], [6.609, 8.945, 2.169], [8.224, 0.221, 1.839], [6.15, 6.709, 4.173], [5.698, 3.853, 8.701], [3.223, 5.138, 2.667], [2.8, 0.607, 4.465], [3.975, 7.706, 2.061], [2.079, 10.673, 10.138], [10.222, 7.7, 1.545], [10.737, 8.4, 5.637], [3.275, 2.337, 9.109], [5.44, 1.356, 10.585], [0.486, 1.72, 9.974], [7.129, 1.51, 7.41], [1.205, 8.773, 3.152], [1.534, 0.218, 7.463], [9.053, 5.112, 1.093], [1.051, 8.855, 8.21], [0.684, 6.088, 7.336], [9.424, 5.484, 6.21], [1.487, 3.73, 4.598], [8.951, 6.549, 3.855], [5.226, 9.475, 10.677], [5.667, 9.052, 7.826], [0.117, 7.051, 10.113], [0.214, 11.093, 4.636], [1.629, 1.535, 2.058], [4.412, 0.575, 7.581], [5.611, 10.354, 4.734], [6.735, 1.549, 3.62], [11.017, 10.875, 1.994], [5.971, 4.74, 1.136], [4.114, 2.61, 2.803], [2.781, 5.204, 9.349], [2.531, 3.518, 0.402], [5.351, 0.048, 2.152], [8.998, 9.472, 3.413], [5.457, 6.384, 9.589], [7.393, 7.421, 11.172], [8.234, 2.687, 10.908], [3.427, 4.443, 6.512], [8.092, 9.124, 9.222], [10.194, 10.447, 7.582], [0.279, 4.201, 1.962], [2.87, 7.866, 10.334], [8.31, 0.226, 4.965], [1.527, 6.557, 1.251], [9.352, 2.765, 5.852], [7.308, 4.195, 4.702], [1.032, 3.41, 7.64], [3.459, 7.149, 7.617], [9.685, 2.248, 2.969], [5.886, 5.918, 6.614], [10.572, 10.014, 10.509]], "Zr": [[10.871, 5.813, 0.569], [0.295, 11.073, 9.097], [5.445, 1.866, 8.666], [4.69, 1.071, 4.014], [7.466, 2.234, 5.47], [0.799, 9.848, 6.254]]}}, "structure_relaxed_by_dft": {"cubic_cell_side_angstrom": 11.163, "positions_angstrom": {"Hf": [[2.262, 6.943, 3.121], [1.672, 3.501, 9.504], [4.543, 5.427, 7.981], [9.75, 0.328, 3.458], [6.323, 8.211, 9.546], [1.697, 5.31, 5.85], [7.667, 6.195, 5.581], [10.351, 7.951, 3.713], [2.076, 3.414, 2.527], [7.056, 10.456, 3.333], [1.828, 7.065, 8.863], [1.565, 10.914, 3.054], [4.75, 9.36, 1.379]], "La": [[3.796, 5.72, 0.381], [3.238, 1.202, 0.216], [7.371, 4.903, 10.31], [1.146, 8.891, 0.443], [7.301, 6.492, 2.142], [3.453, 9.869, 8.386], [4.773, 8.163, 5.681], [8.759, 9.365, 0.53], [6.683, 2.157, 1.309], [7.803, 10.287, 7.127], [4.88, 4.603, 4.408], [9.86, 7.536, 7.915], [10.309, 2.43, 0.619], [9.872, 3.777, 7.825], [10.0, 4.256, 4.018], [2.673, 2.019, 6.52]], "O": [[3.14, 6.464, 4.909], [5.067, 2.371, 5.427], [2.691, 9.315, 5.941], [0.585, 6.226, 4.17], [2.917, 10.29, 1.648], [7.921, 7.971, 6.42], [8.849, 5.642, 8.821], [11.108, 4.313, 10.309], [6.572, 8.878, 2.136], [8.182, 0.195, 1.819], [6.142, 6.672, 4.179], [5.695, 3.883, 8.688], [3.205, 5.099, 2.665], [2.766, 0.649, 4.434], [3.93, 7.691, 2.118], [2.078, 10.738, 10.146], [10.171, 7.67, 1.559], [10.694, 8.381, 5.636], [3.277, 2.359, 9.062], [5.471, 1.377, 10.563], [0.338, 1.809, 9.718], [7.152, 1.571, 7.397], [1.19, 8.736, 3.159], [1.555, 0.234, 7.42], [9.038, 5.052, 1.149], [1.077, 8.897, 8.219], [0.725, 6.212, 7.331], [9.41, 5.389, 6.235], [1.513, 3.66, 4.565], [8.93, 6.514, 3.888], [5.228, 9.458, 10.633], [5.68, 9.038, 7.798], [0.134, 7.073, 10.1], [0.191, 11.083, 4.632], [1.545, 1.521, 2.021], [4.453, 0.593, 7.553], [5.55, 10.297, 4.674], [6.701, 1.517, 3.599], [10.959, 10.804, 1.996], [5.947, 4.735, 1.175], [4.089, 2.522, 2.66], [2.776, 5.23, 9.324], [2.48, 3.502, 0.363], [5.345, 0.022, 2.107], [8.959, 9.426, 3.406], [5.433, 6.374, 9.603], [7.393, 7.373, 11.12], [8.239, 2.689, 10.826], [3.444, 4.433, 6.522], [8.088, 9.107, 9.21], [10.163, 10.44, 7.546], [0.285, 4.181, 1.958], [2.888, 7.885, 10.373], [8.256, 0.198, 4.941], [1.509, 6.531, 1.271], [9.351, 2.688, 5.799], [7.303, 4.163, 4.689], [1.057, 3.592, 7.512], [3.504, 7.202, 7.646], [9.59, 2.228, 2.911], [5.875, 5.903, 6.6], [10.544, 10.041, 10.498]], "Zr": [[10.84, 5.806, 0.577], [0.293, 11.052, 9.051], [5.456, 1.902, 8.648], [4.664, 1.035, 3.952], [7.444, 2.209, 5.432], [0.804, 9.828, 6.23]]}}, "run_times": ["melt and quench on the learned potential PET-MAD-S 1.6 (with VASP's single points, to correct its pressure), 6 runs (97 atoms): 4,386 to 8,925 s each on 4 vCPUs (AMD EPYC, Intel Xeon).", "r²SCAN+rVV10 relaxation in VASP, 6 runs (97 atoms): 465 to 2,498 s each on 16 vCPUs (AMD EPYC, Intel Xeon).", "r²SCAN response to a field in VASP, 4 runs (97 atoms): 2,237 to 3,232 s each on 16 vCPUs (AMD EPYC).", "r²SCAN+rVV10 force constants in VASP, 4 runs (97 atoms): 808 to 2,597 s each on 16 vCPUs (AMD EPYC).", "r²SCAN+rVV10 elastic constants in VASP, 6 runs (97 atoms): 1,424 to 5,225 s each on 16 vCPUs (AMD EPYC, Intel Xeon).", "HSE06 levels in VASP, 4 runs (97 atoms): 305 to 517 s each on 16 vCPUs (AMD EPYC).", "r²SCAN optical spectrum in VASP, 4 runs (97 atoms): 1,058 to 1,561 s each on 16 vCPUs (AMD EPYC)."]}